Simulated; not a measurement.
{"formula": "PdPt2AgB", "space_group": "P4/mmm", "property": "electric field gradients and quadrupole couplings", "method": {"name": "r²SCAN", "program": "our DFT code", "known_error": "These runs use's own PAW data, which differ from the ground state's."}, "notes": ["The gradients are for atoms at rest. Vzz is the tensor's principal value of largest size. A coupling is the size of eQVzz/h, for the isotope's tabulated quadrupole moment Q (Stone, IAEA, INDC(NDS)-0833, 2021).", "Spin–orbit coupling is left out, which can move the gradients at and beside Pt. In our tests it moved some heavy elements' by next to nothing, and Bi's in Bi₂Se₃ by over half.", "We haven't compared a gradient at Pt with measurement, so the known error doesn't cover it."], "caution": "Some of these results are doubtful; see the notes after them.", "values": {"sites": {"Pd": {"Vzz_1e21_V_per_m2": 2.19, "asymmetry": 0.0, "isotope": "105Pd", "quadrupole_coupling_size_MHz": 35.0, "highest_NQR_line_MHz": 10.5}, "Pt": {"Vzz_1e21_V_per_m2": -11.1, "asymmetry": 0.17, "Vzz_axis": "at right angles to c (towards a neighbouring B)"}, "Ag": {"Vzz_1e21_V_per_m2": -1.67, "asymmetry": 0.0}, "B": {"Vzz_1e21_V_per_m2": 0.51, "asymmetry": 0.0, "isotope": "11B", "quadrupole_coupling_size_MHz": 0.503, "highest_NQR_line_MHz": 0.252}}}, "structure": {"cell": {"a": 4.143, "c": 4.245}, "sites": [["Pd", "1a", 0, 0, 0], ["Pt", "2e", 0, 0.5, 0.5], ["Ag", "1c", 0.5, 0.5, 0], ["B", "1b", 0, 0, 0.5]], "relaxed_in": "r²SCAN", "starting_structure": "a calculated one from the Alexandria database"}, "ground_state": {"method": "r²SCAN", "program": "our DFT code", "energy_above_hull_meV_per_atom": 75, "magnetic_order": "none"}, "notes_on_the_results": {"notes": ["By Löwdin's projections in our DFT code, Pt's d orbitals hold 8.98 electrons, and dxy + dx²−y² − (dxz + dyz)/2 − dz² is +0.44, with z along the axis of Vzz. These counts move charge from anions to cations, so they compare only between sites with like neighbours, and to about 0.03 electron. A positive imbalance makes Vzz more positive, but uneven p orbitals, which aren't counted, often outweigh it.", "The gradient at Pd and Pt is what is left of large parts that cancel. In our repeats of gradients over 0.3 × 10²¹ V/m² that passed our other checks, our DFT code's and VASP's sizes differed by over a quarter at 3 of 36 sites of Pd.", "At Pd, Ag and B, a coarser mesh of k-points may change the gradient by up to a quarter, or by 0.04 × 10²¹ V/m² where it is small."]}, "run_times": {"this_property": ["Our DFT code, r²SCAN single point with electric field gradients (5 atoms, 5,096 k-points): 25 s on 4 vCPUs (Intel Xeon).", "Our DFT code, r²SCAN single point with electric field gradients on a coarser k-mesh as a check (5 atoms, 2,420 k-points): 29 s on 4 vCPUs (Intel Xeon).", "Our DFT code, r²SCAN single point (5 atoms, 1,152 k-points): 12 s on 4 vCPUs (Intel Xeon).", "Together these used 4.4 vCPU-minutes."]}}